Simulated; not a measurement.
{"formula": "Ga3O3(PO4)", "space_group": "R3m", "property": "point defect", "of": {"defect": "S on O's site", "site": ["O", "9b", 0.207, 0.793, 0.772]}, "method": {"name": "HSE06 supercell at one k-point, with the atoms held where r²SCAN left them after a search in PBEsol, and corrected for its size", "program": "VASP 6.6.1, with our DFT code for the band gap and the permittivities, and pydefect 0.10.1 for the correction", "known_error": "This sort of defect wasn't checked systematically, but donors' levels deeper than 0.1 eV were 0.3 eV from measured ones on average, and anion vacancies' 0.5 eV."}, "notes": ["No charge more positive than +4 was calculated, though it may reach one, so a level may be missing. An electron that might trap itself beside it wasn't sought. Only the nearest neighbours are listed, so longer bonds may be left out.", "The remaining notes are on the crystal's structure and ground state.", "The gap in r²SCAN is typically 20 to 30% too narrow, by our tests."], "caution": "Some of these results are doubtful; see the notes after them.", "values": {"host_band_gap_eV": 5.43, "stable_charges": [4, 2, 0], "further_charges_may_be_stable": true, "transition_levels": [{"charges": "+4/+2", "above_valence_band_eV": 1.24, "below_conduction_band_eV": 4.19}, {"charges": "+2/0", "above_valence_band_eV": 1.81, "below_conduction_band_eV": 3.62}]}, "structure": {"cell": {"a": 7.904, "c": 6.739}, "sites": [["Ga", "9b", 0.1299, 0.8701, 0], ["P", "3a", 0, 0, 0.5894], ["O", "3a", 0, 0, 0.8238], ["O", "9b", 0.207, 0.793, 0.772], ["O", "9b", 0.2265, 0.7735, 0.1965]], "relaxed_in": "r²SCAN", "starting_structure": "a measured one from the Crystallography Open Database"}, "ground_state": {"method": "r²SCAN", "program": "our DFT code", "energy_above_hull_meV_per_atom": 0, "magnetic_order": "none"}, "notes_on_the_results": {"notes": ["Charges from +4 to −2 were calculated, in a supercell of 88 atoms whose images lie 10.2 Å apart. There, at one mean-value k-point, away from Γ, VASP relaxed 25 defect structures with PBEsol, and then, with r²SCAN, the best at each charge that the defect held. A relaxation stops, often at its first step in the second functional, once it is predicted to gain under 4 meV more in the first or 8 meV in the second, and that gain is counted. One that runs out of steps may have up to 50 meV left. The size correction (after Kumagai and Oba) uses a static permittivity of 7.6 to 9.4 by axis. Of three sites it is on the one that is lowest at a charge of 0, by 0.66 and 2.16 eV in PBEsol. Its other charges were started only there, and on another site its levels may differ.", "VASP then ran HSE06 on five of the defect's structures and on the perfect cell, with the atoms held. Those are the states that were stable in r²SCAN or might become so, and the hybrid hasn't tested any other charge. The valence-band top is the perfect cell's highest level, moved by r²SCAN's step from its k-point to the true top, and the gap of 5.4 eV is HSE06's by our DFT code.", "As the Fermi level rises through the gap, the defect's charge goes from +4 to +2, then 0. (+4/+2) lies 1.24 eV above the valence-band top and 4.19 eV below the conduction-band bottom. It takes more than one electron at once (negative U), and there the charge +3 lies 0.62 eV higher. (+2/0) lies 1.81 eV above the valence-band top and 3.62 eV below the conduction-band bottom. It takes more than one electron at once (negative U), and there the charge +1 lies 0.16 eV higher. No negative state was found to be stable in the gap.", "Counting from the valence-band top, the study from r²SCAN's energies, in the same gap, has (+4/+2) at 1.13 eV; (+2/0) at 1.74 eV.", "At a charge of 0, it has 3 Ga at 2.16 to 2.23 Å, where O had 3 Ga at 1.86 to 1.89 Å, and lies 0.4 Å off the site. At a charge of +2, it has 1 O at 1.71 Å, where O had 3 Ga at 1.86 to 1.89 Å (of which 3 Ga are now 2.31 to 2.65 Å away), and lies 0.6 Å off the site, and one Ga atom has moved 0.8 Å away from the defect's site. At a charge of +4, it has 2 O at 1.67 to 1.72 Å, where O had 3 Ga at 1.86 to 1.89 Å (of which 3 Ga are now 2.67 to 3.58 Å away), and lies 1.7 Å off the site, and 2 Ga atoms have moved 0.9 to 1.1 Å away from the defect's site.", "At a charge of +4, HSE06 leaves a force of 0.8 eV/Å, net of any in the perfect cell, on an atom, so that state might gain up to some tenths of an eV by relaxing.", "HSE06 often makes so wide a gap too narrow, by a few tenths of an eV or, in the widest, by over 2 eV, so levels may lie further from one edge or both than is given, and one just inside the true gap may be missed."]}, "run_times": {"this_property": ["Our DFT code, r²SCAN single point (11 atoms, 100 k-points): 9 s on 4 vCPUs (AMD EPYC).", "Our DFT code, HSE06 single point with band energies (11 atoms, 54 k-points, bands at 3 k-points): 27 s on 16 vCPUs (AMD EPYC).", "Our DFT code, r²SCAN single point with band energies (11 atoms, 160 k-points, bands at 4 k-points): 14 s on 4 vCPUs (AMD EPYC).", "Our DFT code, r²SCAN DFPT Γ-point phonons, permittivity and Born charges with their ground state (11 atoms, 100 k-points, further k-points of its own for the field's response): 19 s on 16 vCPUs (AMD EPYC).", "pydefect, finite-size charge corrections, 28 runs: 2 to 3 s each on 4 vCPUs, summing to 68 s.", "Its runs, timed or not, include those on the perfect crystal, and the semilocal search for the defect's structures."]}}